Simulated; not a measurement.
{"formula": "Sr4GeS5", "space_group": "I4", "property": "lattice thermal conductivity", "of": {"temperature_K": 300}, "method": {"name": "harmonic phonons by finite displacements in r²SCAN+rVV10", "program": "Our DFT code for the forces and phonopy 4.13 for the interpolation, with our own scripts for the force constants and sums", "known_error": "In our tests of r²SCAN, 11 of 136 crystals with a measured structure had an imaginary mode, and in 7 crystals whose lowest mode was at 20i to 73i cm⁻¹, VASP's lay within 9 cm⁻¹ of it."}, "notes": ["Wavevectors q are in the reciprocal axes of the conventional cell.", "The remaining notes are on the crystal's structure and ground state.", "The gap in r²SCAN+rVV10 is typically 20 to 30% too narrow, by our tests."], "values": {"conductivity_W_per_m_K": null}, "structure": {"cell": {"a": 9.37, "c": 5.976}, "sites": [["Sr", "8c", 0.1006, 0.2996, 0], ["Ge", "2a", 0, 0, 0.4682], ["S", "2a", 0, 0, 0.0734], ["S", "8c", 0.0974, 0.2937, 0.4987]], "relaxed_in": "r²SCAN+rVV10", "starting_structure": "a calculated one from the Alexandria database"}, "ground_state": {"method": "r²SCAN+rVV10", "program": "our DFT code", "energy_above_hull_meV_per_atom": 69, "magnetic_order": "none"}, "notes_on_the_results": {"notes": ["No conductivity was calculated, since the Boltzmann equation needs every phonon to be real.", "There are imaginary modes at 4 of the 4 wavevectors that were calculated. The lowest calculated mode is 44i cm⁻¹ at q = (1/2, 0, 1/2). It has 67% of its kinetic energy on Ge, 22% on S and 11% on Sr, and moves the atoms mostly perpendicular to c. Ge moves furthest. So the crystal would distort at 0 K, unless zero-point motion prevents it. Heat can make such a structure stable, which harmonic phonons can't show."]}, "run_times": {"this_property": ["Our DFT code, r²SCAN+rVV10 single point, 17 runs (10 atoms, 64 k-points): 11 to 26 s each on 4 vCPUs (AMD EPYC), summing to 6.0 min.", "Our DFT code, r²SCAN+rVV10 single point, 55 runs (20 atoms, 32 k-points): 8 to 19 s each on 16 vCPUs (AMD EPYC), summing to 12 min.", "Our DFT code, r²SCAN DFPT permittivity and Born charges with their ground state (10 atoms, 81 k-points, further k-points of its own for the field's response): 35 s on 16 vCPUs (AMD EPYC).", "phonopy, phonon spectrum and thermal properties from given force constants (10 atoms): 3 s on 4 vCPUs (AMD EPYC).", "phonopy, phonon density of states from given force constants (10 atoms): 2 s on 4 vCPUs (AMD EPYC).", "Together these used 3.8 vCPU-hours."]}}